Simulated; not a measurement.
{"formula": "InGa3Se4", "space_group": "P6_3mc", "property": "refractive index and optical absorption", "method": {"name": "r²SCAN+rVV10 by independent particles, moved to HSE06's gap, without excitons, local fields, phonons or spin–orbit coupling", "program": "dft", "known_error": "In our tests on 54 crystals with direct gaps over 1.2 eV, it missed the refractive index measured below the gap by 3% on average, while Abbe numbers were about a quarter too high, and absorption near the edge was often only half the measured."}, "notes": ["Local fields would lower the index and the absorption most for light polarised perpendicular to its layers. In our tests on four layered semiconductors, that index less the one within the layers was 0.2 to 0.6 too high, so a large birefringence may be half the real one, and a small one many times too small or of the wrong sign.", "The onsets share the error of HSE06's gap. In our tests on 150 semiconductors to which it gave 1 to 4 eV, HSE06 missed the measured gap by 0.3 eV on average, and was up to about 1 eV too narrow in ionic ones.", "The remaining notes are on the crystal's structure and ground state.", "The gap in r²SCAN+rVV10 is typically 20 to 30% too narrow, by our tests."], "caution": "Some of these results are doubtful; see the notes after them.", "values": {"refractive_index_at_long_wavelengths": 2.7, "electronic_permittivity": 7.32, "refractive_index_at_589_nm": 2.93, "refractive_index_at_589_nm_by_polarisation": {"across c": 2.92, "along c": 2.96}, "birefringence_at_long_wavelengths": 0.019, "birefringence_at_589_nm": 0.037, "abbe_number": null, "onset_of_direct_absorption_at_1_per_μm_eV": 1.74, "onset_above_band_gap_eV": 0.19, "onset_of_direct_absorption_at_10_per_μm_eV": 3.4, "direct_absorption_at_589_nm_per_μm": 1.6, "efficiency_of_an_ideal_solar_cell_0.5_μm_thick_by_direct_absorption_percent": 23.5}, "structure": {"cell": {"a": 3.814, "c": 32.636}, "sites": [["In", "2a", 0, 0, 0], ["Ga", "2a", 0, 0, 0.08], ["Ga", "2b", "1/3", "2/3", 0.249], ["Ga", "2b", "1/3", "2/3", 0.3236], ["Se", "2a", 0, 0, 0.2143], ["Se", "2a", 0, 0, 0.3581], ["Se", "2b", "1/3", "2/3", 0.4577], ["Se", "2b", "1/3", "2/3", 0.6148]], "relaxed_in": "r²SCAN+rVV10", "starting_structure": "a calculated one, made by putting other elements into a structure from the Materials Project or the Crystallography Open Database and relaxing it with the learned potential PET-OMat"}, "ground_state": {"method": "r²SCAN+rVV10", "program": "dft", "energy_above_hull_meV_per_atom": 19, "magnetic_order": "none"}, "notes_on_the_results": {"notes": ["Every transition is moved up by 0.40 eV, which makes the least direct gap 1.55 eV, as in HSE06. That is also its band gap.", "The transition across r²SCAN+rVV10's least direct gap, at Γ, is allowed: its Kane energy 2|p|²/m is 2.77 eV, as a mean over polarisations (0.00 across c and 8.3 along c).", "Some polarisation reaches 1 per μm at 1.57 eV, and at 2.58 eV all of them do, a spread of 1.01 eV. By axis, it is first reached at 2.58 eV across c and 1.57 eV along c.", "Up to 9 eV, the mean ε₂, smoothed, has a peak of 17 at 5.0 eV.", "Light of 589 nm lies above the direct gap, so the index there is the real part of a complex one, which we haven't tested and which can change fast with the wavelength. The mean index rises by 0.1549 from 656 to 486 nm, for an Abbe number of 12.5, which doesn't count, since the crystal absorbs at or near those wavelengths.", "Sunlight (AM1.5G) offers 27.4 mA/cm² above the band gap of 1.55 eV, of which a film 500 nm thick on a mirror, with no reflection at its front, absorbs 20.5. With only the radiative loss of a perfect absorber with that gap, a film's efficiency would be 23.5%."]}, "run_times": {"this_property": ["HSE06 single point with band energies (16 atoms, 49 k-points, bands at 4 k-points): 98 s on 16 vCPUs (AMD EPYC).", "r²SCAN+rVV10 single point with independent-particle optics, 2 runs (16 atoms, 64 k-points): 55 s (1 k-point for the optics, 25 empty bands) and 9.1 min (75 empty bands) on 4 vCPUs (AMD EPYC).", "Together these used 66 vCPU-minutes."]}}